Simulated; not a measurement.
{"formula": "Y4PdSeS2", "space_group": "P2/m", "property": "relaxed structure and formation energy", "method": {"name": "r²SCAN", "program": "dft", "known_error": "On compounds other than oxides and halides in our tests, it missed measured formation enthalpies by 0.06 eV per atom and volumes by 1.6% on average. Its competing phases and elements may have used any of our builds. Put on one zero, their energies agreed within 0.13 meV per atom in nine of ten, but about one magnetic run in fifty ended in another state."}, "notes": ["A learned potential took the relaxation's first steps, and DFT finished it. No distortion of lower symmetry was looked for, except any that an order of spins or orbitals brings, so the crystal may be unstable against one.", "The hull is built from a list of measured and predicted phases of these elements, in the same method. Most of those were relaxed by a learned potential and then loosely by DFT, which in a few left the potential's cell as it was.", "In our tests the cohesive energies of 22 transition metals missed by 0.4 eV per atom on average, and a compound carries its elements' errors in proportion.", "The states at the Fermi level are averaged over about 0.1 eV.", "A label such as Y1 counts that element's sites, in the structure's order.", "Our list of phases has no other structure of this formula, so none was compared."], "values": {"formation_energy_eV_per_atom": -1.828, "energy_above_hull_meV_per_atom": 46, "cohesive_energy_eV_per_atom": 5.45, "band_gap_eV": 0.0, "states_at_fermi_level_per_eV_per_atom": 0.47, "unenhanced_sommerfeld_coefficient_mJ_per_K2_per_mol_of_atoms": 1.11, "density_g_per_cm3": 5.55, "volume_Å3_per_atom": 22.64, "magnetic_order": "none", "dimensions_of_bonding": 3, "is_polar": false, "nearest_neighbours_Å": {"Y–S": 2.77, "Y–Pd": 2.82, "Y–Se": 2.88}, "neighbours": {"Y1": "3 S (2 at 2.77 and 1 at 2.81 Å), 1 Pd at 2.87 Å and 2 Se at 2.88 Å", "Y2": "3 S (1 at 2.79 and 2 at 2.83 Å), 2 Pd at 2.82 Å and 1 Se at 2.88 Å [YS₃Se, with angles of 88, 89, 91 and 180°]", "Pd": "6 Y (4 at 2.82 and 2 at 2.87 Å) [octahedron]", "Se": "6 Y at 2.88 Å", "S1": "6 Y (4 at 2.77 and 2 at 2.79 Å)", "S2": "6 Y (2 at 2.81 and 4 at 2.83 Å)"}, "shortest_distances_of_other_pairs_Å": {"Y–Y": 3.89, "Pd–Pd": 3.94}, "lowest_mixture_of_other_formulas": [{"formula": "Y4SeS3", "space_group": "P6_3/mmc", "share_of_atoms": 0.667, "formation_energy_eV_per_atom": -2.21, "structure_is_from": "Alexandria"}, {"formula": "YPd", "space_group": "Cmcm", "share_of_atoms": 0.233, "formation_energy_eV_per_atom": -0.921, "structure_is_from": "the Materials Project"}, {"formula": "Y6PdSe5", "space_group": "C2/m", "share_of_atoms": 0.1, "formation_energy_eV_per_atom": -1.854, "structure_is_from": "Alexandria"}], "energy_above_that_mixture_meV_per_atom": 46}, "structure": {"cell": {"a": 6.965, "b": 3.936, "c": 6.985, "beta": 108.92}, "sites": [["Y", "2m", 0.2427, 0, 0.7376], ["Y", "2n", 0.2448, 0.5, 0.2532], ["Pd", "1a", 0, 0, 0], ["Se", "1e", 0.5, 0.5, 0], ["S", "1f", 0, 0.5, 0.5], ["S", "1g", 0.5, 0, 0.5]], "relaxed_in": "r²SCAN", "before_relaxation": {"source": "a calculated one from the Alexandria database", "space_group": "P2/m", "cell": {"a": 6.962, "b": 3.94, "c": 7.021, "beta": 108.69}, "sites": [["Y", "2m", 0.2437, 0, 0.7355], ["Y", "2n", 0.2489, 0.5, 0.2584], ["Pd", "1a", 0, 0, 0], ["Se", "1e", 0.5, 0.5, 0], ["S", "1f", 0, 0.5, 0.5], ["S", "1g", 0.5, 0, 0.5]]}}, "notes_on_the_results": {"notes": ["Through its 2 Se and 3 S, Y1 shares edges with 8 Y, and corners with 9 Y (Y–S/Se–Y 90 to 180°). Through its 1 Se and 3 S, Y2 shares edges with 5 Y, and corners with 10 Y (Y–S/Se–Y 88 to 180°). That count leaves out Pd.", "The formation energy is relative to hcp Y (ferromagnetic in r²SCAN, unlike the real metal; the moments lower that metal by about 40 meV per Y atom), fcc Pd (ferromagnetic in r²SCAN, unlike the real metal; the moments lower that metal by about 10 meV per Pd atom), trigonal Se and orthorhombic S₈.", "No lower state came from starting with parallel or opposed spins."]}, "run_times": {"relaxation_and_ground_state": ["The learned potential PET-MAD, first guess at the structure, which DFT may not use (8 atoms): 13 s on 4 vCPUs (AMD EPYC).", "r²SCAN single point, 10 runs (8 atoms): from 12 s (180 k-points, light settings) to 30 s (180 k-points, spin-polarised, light settings) on 4 vCPUs (AMD EPYC), summing to 3.5 min.", "r²SCAN single point, 3 runs: from 9 s (8 atoms, 480 k-points) to 32 s (16 atoms, 120 k-points, spin-polarised, light settings) on 16 vCPUs (AMD EPYC), summing to 60 s.", "r²SCAN relaxation (8 atoms, 240 k-points, 5 steps): 11 s on 16 vCPUs (AMD EPYC).", "r²SCAN single point with band energies (8 atoms, 250 k-points, bands at 354 k-points): 12 s on 16 vCPUs (AMD EPYC).", "Together these used 37 vCPU-minutes."]}}